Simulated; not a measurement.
{"formula": "MnRh2O6", "space_group": "P4_2/mnm", "property": "electric field gradients and quadrupole couplings", "method": {"name": "r²SCAN+U (U = 1.7 eV on Mn)", "program": "dft", "known_error": "In our tests on 74 crystals, none a known magnet or with a U, 83 quadrupole couplings lay typically 10% from the measured ones, but small ones can be far off, and in four salts with nearly degenerate d orbitals Fe's Mössbauer splittings were mostly 1.6 to 3 times too large."}, "notes": ["The gradients are for atoms at rest. Vzz is the tensor's principal value of largest size. A coupling is the size of eQVzz/h, for the isotope's tabulated quadrupole moment Q (Stone, IAEA, INDC(NDS)-0833, 2021). A site's number counts its element's sites in the structure's order.", "The gradients are those of the magnetic state, whose order, uneven filling of the orbitals or slight distortion can give a site a gradient or an asymmetry that the structure's symmetry forbids. Where it makes a site's atoms differ, the largest is given. An NQR line leaves out the hyperfine field of that order, which would split it.", "The remaining notes are on the crystal's structure and ground state.", "r²SCAN+U can choose the wrong magnetic order, or give one to a crystal that really has none."], "caution": "Some of these results are doubtful; see the notes after them.", "structure": {"cell": {"a": 4.464, "c": 9.066}, "sites": [["Mn", "2a", 0, 0, 0], ["Rh", "4e", 0, 0, 0.3328], ["O", "4f", 0.3006, 0.3006, 0], ["O", "8j", 0.3073, 0.3073, 0.3381]], "relaxed_in": "r²SCAN+U (U = 1.7 eV on Mn)", "starting_structure": "a calculated one from the Alexandria database"}, "values": {"sites": {"Mn": {"Vzz_1e21_V_per_m2": -3.63, "asymmetry": 0.79, "Vzz_axis": "at right angles to c (towards a neighbouring O)", "isotope": "55Mn", "quadrupole_coupling_size_MHz": 29.0, "highest_NQR_line_MHz": 7.94}, "Rh": {"Vzz_1e21_V_per_m2": -7.78, "asymmetry": 0.04}, "O1": {"Vzz_1e21_V_per_m2": -11.2, "asymmetry": 0.19, "isotope": "17O", "quadrupole_coupling_size_MHz": 6.92, "highest_NQR_line_MHz": 2.06}, "O2": {"Vzz_1e21_V_per_m2": -9.28, "asymmetry": 0.34, "isotope": "17O", "quadrupole_coupling_size_MHz": 5.74, "highest_NQR_line_MHz": 1.69}}}, "ground_state": {"method": "r²SCAN+U", "program": "dft", "energy_above_hull_meV_per_atom": 24, "magnetic_order": "ferrimagnetic"}, "notes_on_the_results": {"notes": ["By Löwdin's projections, Mn's d orbitals hold 4.96 electrons, and dxy + dx²−y² − (dxz + dyz)/2 − dz² is −0.13, with z along the axis of Vzz. These counts move charge from anions to cations, so they compare only between sites with like neighbours, and to about 0.03 electron. A positive imbalance makes Vzz more positive, but uneven p orbitals, which aren't counted, often outweigh it.", "At Rh, O1 and O2, a coarser mesh of k-points may change the gradient by up to a quarter, or by 0.04 × 10²¹ V/m² where it is small.", "The remaining notes are on the crystal's structure and ground state.", "The electrons with a U may settle in several states, and this is the lowest that a search found in this cell.", "The crystal comes out as a metal with its U, which suits insulators: a U favours moments, and an order of charges or orbitals that would open a gap can be missed.", "The ground state leaves out spin–orbit coupling, which is strong on Rh, and can change or remove the moments, and with them the order and any gap."]}, "run_times": {"this_property": ["r²SCAN+U single point with electric field gradients, 2 runs (18 atoms, spin-polarised): 27 s (486 k-points) and 54 s (980 k-points) on 16 vCPUs (AMD EPYC).", "r²SCAN+U single point (18 atoms, 512 k-points, spin-polarised): 32 s on 16 vCPUs (AMD EPYC).", "Together these used 30 vCPU-minutes."]}}